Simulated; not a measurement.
{"formula": "CaTa4O11", "space_group": "P6_322", "property": "vacancy", "of": {"defect": "Ca vacancy", "charge": 0}, "method": {"name": "r²SCAN supercell, relaxed in a fixed cell", "program": "dft", "known_error": "In 25 pure metals the vacancy's energy was 0.3 eV from the measured one on average and up to 1.1 eV off, and five vacancies other than O's in compounds with a gap were 0.2 to 1.1 eV too low; no alloy or metallic compound was checked, and of magnetic compounds only two oxides, whose O vacancies were 0.3 and 0.9 eV too high."}, "notes": ["It is in a supercell of 96 atoms that repeats every 10.8 Å.", "In the compound the chemical potential of Ca is at most its element's, and wherever it is lower, the vacancy costs less by as much.", "Only the neutral defect was calculated, though in a crystal with a gap a charged one may cost less.", "The values leave out spin–orbit coupling.", "The remaining notes are on the crystal's structure and ground state.", "In a wide-gap oxide of Ti, V, Nb, Ta, Mo or W, the gap in r²SCAN is typically 0 to 15% below the measured edge of absorption, by our tests.", "With spin–orbit coupling a gap in r²SCAN is usually too narrow, so it needn't be nearer the real one than the gap without."], "caution": "Some of these results are doubtful; see the notes after them.", "values": {"formation_energy_with_its_atom_put_in_its_element_eV": 11.33, "element_as": "fcc Ca (space group Fm-3m)", "change_of_net_moment_muB": 0.0}, "structure": {"cell": {"a": 6.222, "c": 12.287}, "sites": [["Ca", "2c", "1/3", "2/3", 0.25], ["Ta", "2d", "1/3", "2/3", 0.75], ["Ta", "6g", 0.6414, 0, 0], ["O", "4f", "1/3", "2/3", 0.034], ["O", "6g", 0.2457, 0, 0], ["O", "12i", 0.0545, 0.4343, 0.6557]], "relaxed_in": "r²SCAN", "starting_structure": "a measured one from the Crystallography Open Database"}, "ground_state": {"method": "r²SCAN", "program": "dft", "energy_above_hull_meV_per_atom": 0, "magnetic_order": "none"}, "notes_on_the_results": {"notes": ["With no atom moved, it would take 12.20 eV in a run without spin, and perhaps far less with spin.", "Relaxing moves the nearest atoms: 8 O by between 0.24 Å inwards and 0.15 Å outwards. The only distance that shortens by 0.4 Å or more, to under 3.6 Å, is O–O, from 2.59 to 1.51 Å.", "The crystal's gap in r²SCAN is 4.09 eV, and the vacancy leaves 2.0 electrons in it, about 0.5 eV above the valence band.", "A learned potential (PET-OMat) gave DFT its first guess, and found no other low minimum by pushing the atoms around this vacancy. Four further starting structures for DFT had a new bond between two of the vacancy's anions. One of those gave the lowest form. Also relaxed: the same site from a starting structure with bonded anions, 0.11 eV higher (its largest move is O's 1.09 Å and its shortest new contact is O–O at 1.46 Å); the same site from its first guess, 0.12 eV higher (its largest move is O's 0.13 Å); the same site from a starting structure with bonded anions, 1.47 eV higher (its largest move is O's 1.77 Å, its shortest new contact is O–O at 1.46 Å and its highest filled level lies about 0.8 eV above the valence band); the same site from a starting structure with bonded anions, 3.41 eV higher."]}, "run_times": {"this_property": ["The learned potential PET-OMat, relaxations of a supercell with a vacancy (95 atoms, 1 defect position): 3.4 min on 16 vCPUs (AMD EPYC).", "r²SCAN relaxation in a fixed cell, 7 runs (2×2×2 k-mesh): from 44 s (95 atoms, 7 steps) to 2.2 min (95 atoms, 13 steps) on 16 vCPUs, summing to 9.4 min.", "r²SCAN single point, 14 runs (95 atoms): from 23 s (2×2×2 k-mesh) to 89 s (3×3×3 k-mesh) on 16 vCPUs, summing to 13 min.", "r²SCAN single point, 2 runs (32 atoms): 22 s (24 k-points) and 37 s (81 k-points) on 4 vCPUs (AMD EPYC).", "Together these used 7.1 vCPU-hours.", "Its runs, timed or not, include those on the perfect crystal, but not any shared ones behind its element's energy."]}}